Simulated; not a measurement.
{"formula": "La3Ge6N11", "space_group": "P4bm", "property": "vacancy", "of": {"defect": "N vacancy", "site": ["N", "2b", 0.5, 0, 0.1143], "charge": 0}, "method": {"name": "r²SCAN supercell, relaxed in a fixed cell", "program": "dft", "known_error": "In 25 pure metals the vacancy's energy was 0.3 eV from the measured one on average and up to 1.1 eV off, and five vacancies other than O's in compounds with a gap were 0.2 to 1.1 eV too low; no alloy or metallic compound was checked, and of magnetic compounds only two oxides, whose O vacancies were 0.3 and 0.9 eV too high."}, "notes": ["It is in a supercell of 80 atoms that repeats every 10.2 Å.", "In the compound the chemical potential of N is at most its element's, and wherever it is lower, the vacancy costs less by as much.", "Only the neutral defect was calculated, though in a crystal with a gap a charged one may cost less.", "An element's sites are numbered in the order in which the structure lists them.", "The remaining notes are on the crystal's structure and ground state.", "The gap in r²SCAN is typically 20 to 30% too narrow, by our tests."], "structure": {"cell": {"a": 10.536, "c": 5.115}, "sites": [["La", "2a", 0, 0, 0], ["La", "4c", 0.1797, 0.6797, 0.0108], ["Ge", "4c", 0.3811, 0.8811, 0.063], ["Ge", "8d", 0.079, 0.2084, 0.547], ["N", "2b", 0.5, 0, 0.1143], ["N", "4c", 0.3487, 0.8487, 0.7108], ["N", "8d", 0.0788, 0.2214, 0.1877], ["N", "8d", 0.0804, 0.8177, 0.678]], "relaxed_in": "r²SCAN", "starting_structure": "a guess, made by putting other elements into another crystal's structure, and relaxing or resizing it with learned potentials"}, "values": {"formation_energy_with_its_atom_put_in_its_element_eV": 1.63, "the_same_with_no_atom_moved_eV": 1.84, "element_as": "N₂ molecules", "change_of_net_moment_muB": 1.0}, "ground_state": {"method": "r²SCAN", "program": "dft", "energy_above_hull_meV_per_atom": 0, "magnetic_order": "none"}, "notes_on_the_results": {"notes": ["Of the sites that DFT relaxed, the cheapest is N1.", "Relaxing moves the nearest atoms: 2 Ge by 0.07 Å inwards.", "The crystal's gap in r²SCAN is 3.44 eV, and the vacancy leaves 1.0 electrons in it, about 1.3 eV above the valence band, and 1.0 empty states in it, about 1.9 eV above the valence band. Further filled levels lie up to about 0.1 eV above the valence band.", "A learned potential (PET-OMat) gave DFT its first guesses, and found no other low minimum by pushing the atoms around this vacancy. Also relaxed: N3, 0.70 eV higher (its largest move is N's 0.26 Å and its highest filled level lies about 1.4 eV above the valence band); N4, 0.96 eV higher (its largest move is Ge's 0.27 Å and its highest filled level lies about 1.8 eV above the valence band); N2, 1.44 eV higher (its largest move is Ge's 0.18 Å and its highest filled level lies about 1.6 eV above the valence band)."]}, "run_times": {"this_property": ["The learned potential PET-OMat, relaxations of a supercell with a vacancy (79 atoms, 4 defect positions): 63 s on 16 vCPUs (AMD EPYC).", "r²SCAN relaxation in a fixed cell, 9 runs (4 k-points): from 14 s (80 atoms, 5 steps) to 59 s (79 atoms, 7 steps) on 16 vCPUs, summing to 4.8 min.", "r²SCAN single point, 13 runs (79 atoms, spin-polarised): from 17 s (4 k-points) to 78 s (3×3×3 k-mesh) on 16 vCPUs, summing to 6.2 min.", "r²SCAN single point, 2 runs (40 atoms): 12 s (8 k-points) and 36 s (54 k-points) on 4 vCPUs (AMD EPYC).", "Together these used 3.2 vCPU-hours.", "Its runs, timed or not, include those on the perfect crystal, but not any shared ones behind its element's energy."]}}